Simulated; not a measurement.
{"material": "amorphous Y₀.₇Si₀.₃O₁.₄₁N₀.₁₆ on GaN", "family": "amorphous insulators on GaN and silicon carbide", "design": {"channel": "GaN", "host": "Y", "guest": "Si", "share": 0.3, "nitrogen": 0.1}, "what": "one periodic stack of amorphous Y₀.₇Si₀.₃O₁.₄₁N₀.₁₆ and GaN(0001), with two interfaces", "formula": "Ga120Y30H18N128O68Si13", "method": "Quenched from the melt with the learned potential PET-MAD, and partly relaxed in r²SCAN with the channel's inner planes held. The barriers use this stack's line-up, HSE06 edges for the channel, and dielectric-dependent PBE0 edges for the vibrating glass. The channel is two mirrored halves, whose backs are capped with hydrogen and face each other across a gap.", "check_against_measurements": {"summary": "Barriers for holes were compared with 18 photoemission values from three groups, mostly of simple oxides on GaN. A change of insulator within one group's values was 0.63 eV off, against 1.03 eV for predicting no change, but among the metal oxides alone it was hardly better than predicting no change. Barriers for electrons failed the same check (1.6 eV off, no better than no change), and oxynitrides, the interface's own dipole and the other properties are unchecked.", "properties": {"barrier for holes": {"bar": "missed, with an error in a change of 0.63 eV, where 0.5 was allowed and predicting no change gives 1.03", "least_change_taken_as_resolved": "0.65 eV"}}, "failed": {"barrier for electrons": "an error in a change of 1.63 eV, against a bar of 0.50 and 1.60 for predicting no change"}}, "known_limit": "Against 12 measured cases on GaN and SiC, ten of this method's conduction edges were within about 0.8 eV, as often high as low. MgO's was about 3 eV too low, and that of an oxide of Al and Ti 1.5 eV too high. So a change in the barrier for electrons between insulators was no better than predicting none.", "caveats": ["By our own rule, a cell is partly crystallised if its cations' strongest Bragg peak is over half a perfect crystal's. Glassy ones have 0.15 to 0.4 of it, and some lie between.", "The hybrid's gaps of these glasses can miss those of real films by about 2 eV either way. Silica's is 9.9 eV against a measured 8.9 (Afanas'ev and Stesmans, 2000), and MgO's barriers on GaN are 2.3 eV for holes and 0.1 for electrons, against a measured 1.2 and 2.8 (Supardan and colleagues, 2019)."], "quench_ps": 13.8, "partly_crystallised": false, "strongest_bragg_peak_of_the_cations": 0.156, "barriers_ev": {"electrons": 1.799, "holes": 0.754}, "r2scan_gap_at_one_k_point_ev": 1.444, "largest_force_left_ev_angstrom": 0.091, "structure_from_learned_potential": {"lattice_angstrom": [[9.567, 5.524, 0.0], [-9.567, 5.524, 0.0], [0.0, 0.0, 46.052]], "sites_fractional": [["Ga", 0.0051, 0.5041, 0.6089], ["Ga", 0.1742, 0.8354, 0.608], ["Ga", 0.0022, 0.0067, 0.6074], ["Ga", 0.1707, 0.335, 0.6094], ["Ga", 0.3346, 0.6646, 0.6062], ["Ga", 0.3349, 0.1579, 0.6107], ["Ga", 0.4979, 0.4976, 0.6094], ["Ga", 0.6681, 0.8338, 0.6084], ["Ga", 0.5066, 0.0003, 0.6113], ["Ga", 0.6703, 0.3334, 0.6101], ["Ga", 0.8357, 0.665, 0.6097], ["Ga", 0.8372, 0.1693, 0.6075], ["N", 0.1679, 0.6666, 0.5934], ["N", 0.3414, 0.9995, 0.5947], ["N", 0.1733, 0.1694, 0.5957], ["N", 0.3339, 0.4971, 0.5945], ["N", 0.5015, 0.8334, 0.5952], ["N", 0.5003, 0.3306, 0.5965], ["N", 0.6675, 0.6645, 0.5959], ["N", 0.8345, 0.0011, 0.5943], ["N", 0.6698, 0.1671, 0.5957], ["N", 0.8368, 0.5001, 0.5955], ["N", 0.003, 0.8372, 0.5964], ["N", 0.0049, 0.337, 0.5955], ["Ga", 0.1663, 0.6665, 0.5519], ["Ga", 0.335, 0.0004, 0.5529], ["Ga", 0.1685, 0.1675, 0.553], ["Ga", 0.3335, 0.4991, 0.5524], ["Ga", 0.5003, 0.8343, 0.5528], ["Ga", 0.4998, 0.3326, 0.5537], ["Ga", 0.6667, 0.6661, 0.5532], ["Ga", 0.8333, 1.0, 0.5522], ["Ga", 0.6663, 0.1665, 0.5531], ["Ga", 0.8337, 0.4998, 0.553], ["Ga", 0.0003, 0.8336, 0.5531], ["Ga", 0.0012, 0.3345, 0.5528], ["N", 0.0, 0.5, 0.539], ["N", 0.1667, 0.8333, 0.539], ["N", 0.0, 0.0, 0.539], ["N", 0.1667, 0.3333, 0.539], ["N", 0.3333, 0.6667, 0.539], ["N", 0.3333, 0.1667, 0.539], ["N", 0.5, 0.5, 0.539], ["N", 0.6667, 0.8333, 0.539], ["N", 0.5, 0.0, 0.539], ["N", 0.6667, 0.3333, 0.539], ["N", 0.8333, 0.6667, 0.539], ["N", 0.8333, 0.1667, 0.539], ["Ga", 0.0, 0.5, 0.4965], ["Ga", 0.1667, 0.8333, 0.4965], ["Ga", 0.0, 0.0, 0.4965], ["Ga", 0.1667, 0.3333, 0.4965], ["Ga", 0.3333, 0.6667, 0.4965], ["Ga", 0.3333, 0.1667, 0.4965], ["Ga", 0.5, 0.5, 0.4965], ["Ga", 0.6667, 0.8333, 0.4965], ["Ga", 0.5, 0.0, 0.4965], ["Ga", 0.6667, 0.3333, 0.4965], ["Ga", 0.8333, 0.6667, 0.4965], ["Ga", 0.8333, 0.1667, 0.4965], ["N", 0.1667, 0.6667, 0.4826], ["N", 0.3333, 1.0, 0.4826], ["N", 0.1667, 0.1667, 0.4826], ["N", 0.3333, 0.5, 0.4826], ["N", 0.5, 0.8333, 0.4826], ["N", 0.5, 0.3333, 0.4826], ["N", 0.6667, 0.6667, 0.4826], ["N", 0.8333, 1.0, 0.4826], ["N", 0.6667, 0.1667, 0.4826], ["N", 0.8333, 0.5, 0.4826], ["N", 0.0, 0.8333, 0.4826], ["N", 1.0, 0.3333, 0.4826], ["Ga", 0.1667, 0.6667, 0.4401], ["Ga", 0.3333, 1.0, 0.4401], ["Ga", 0.1667, 0.1667, 0.4401], ["Ga", 0.3333, 0.5, 0.4401], ["Ga", 0.5, 0.8333, 0.4401], ["Ga", 0.5, 0.3333, 0.4401], ["Ga", 0.6667, 0.6667, 0.4401], ["Ga", 0.8333, 1.0, 0.4401], ["Ga", 0.6667, 0.1667, 0.4401], ["Ga", 0.8333, 0.5, 0.4401], ["Ga", 0.0, 0.8333, 0.4401], ["Ga", 1.0, 0.3333, 0.4401], ["N", 0.0, 0.5, 0.4262], ["N", 0.1667, 0.8333, 0.4262], ["N", 0.0, 0.0, 0.4262], ["N", 0.1667, 0.3333, 0.4262], ["N", 0.3333, 0.6667, 0.4262], ["N", 0.3333, 0.1667, 0.4262], ["N", 0.5, 0.5, 0.4262], ["N", 0.6667, 0.8333, 0.4262], ["N", 0.5, 0.0, 0.4262], ["N", 0.6667, 0.3333, 0.4262], ["N", 0.8333, 0.6667, 0.4262], ["N", 0.8333, 0.1667, 0.4262], ["Ga", 0.0, 0.5, 0.3837], ["Ga", 0.1667, 0.8333, 0.3837], ["Ga", 0.0, 0.0, 0.3837], ["Ga", 0.1667, 0.3333, 0.3837], ["Ga", 0.3333, 0.6667, 0.3837], ["Ga", 0.3333, 0.1667, 0.3837], ["Ga", 0.5, 0.5, 0.3837], ["Ga", 0.6667, 0.8333, 0.3837], ["Ga", 0.5, 0.0, 0.3837], ["Ga", 0.6667, 0.3333, 0.3837], ["Ga", 0.8333, 0.6667, 0.3837], ["Ga", 0.8333, 0.1667, 0.3837], ["N", 0.1667, 0.6667, 0.3698], ["N", 0.3333, 1.0, 0.3698], ["N", 0.1667, 0.1667, 0.3698], ["N", 0.3333, 0.5, 0.3698], ["N", 0.5, 0.8333, 0.3698], ["N", 0.5, 0.3333, 0.3698], ["N", 0.6667, 0.6667, 0.3698], ["N", 0.8333, 1.0, 0.3698], ["N", 0.6667, 0.1667, 0.3698], ["N", 0.8333, 0.5, 0.3698], ["N", 0.0, 0.8333, 0.3698], ["N", 1.0, 0.3333, 0.3698], ["H", 0.3333, 1.0, 0.3476], ["H", 0.1667, 0.1667, 0.3476], ["H", 0.3333, 0.5, 0.3476], ["H", 0.5, 0.8333, 0.3476], ["H", 0.6667, 0.6667, 0.3476], ["H", 0.6667, 0.1667, 0.3476], ["H", 0.8333, 0.5, 0.3476], ["H", 0.0, 0.8333, 0.3476], ["H", 1.0, 0.3333, 0.3476], ["Ga", 0.0038, 0.5096, 0.999], ["Ga", 0.1702, 0.8365, 0.999], ["Ga", 0.0039, 0.0002, 0.0002], ["Ga", 0.1563, 0.3272, 0.0015], ["Ga", 0.3255, 0.6675, 0.0007], ["Ga", 0.3323, 0.1647, 0.9992], ["Ga", 0.4931, 0.4951, 0.9991], ["Ga", 0.6777, 0.8391, 0.9974], ["Ga", 0.503, 0.0005, 0.9947], ["Ga", 0.6651, 0.3359, 0.9986], ["Ga", 0.8379, 0.6669, 0.0064], ["Ga", 0.8318, 0.1753, 0.0018], ["N", 0.1685, 0.6728, 0.0157], ["N", 0.3398, 0.0017, 0.0133], ["N", 0.1679, 0.168, 0.0149], ["N", 0.3277, 0.4991, 0.0129], ["N", 0.5041, 0.833, 0.0105], ["N", 0.4981, 0.3342, 0.0134], ["N", 0.6657, 0.6654, 0.0121], ["N", 0.8364, 0.0055, 0.0129], ["N", 0.6609, 0.167, 0.0132], ["N", 0.8306, 0.497, 0.0145], ["N", 0.0024, 0.8321, 0.0157], ["N", 1.0, 0.3412, 0.015], ["Ga", 0.1667, 0.6677, 0.0569], ["Ga", 0.3349, 0.0002, 0.0554], ["Ga", 0.1675, 0.1668, 0.0567], ["Ga", 0.3322, 0.4999, 0.0561], ["Ga", 0.5007, 0.8345, 0.0549], ["Ga", 0.4996, 0.3328, 0.0559], ["Ga", 0.6651, 0.6665, 0.0564], ["Ga", 0.834, 0.0007, 0.0559], ["Ga", 0.6644, 0.166, 0.0557], ["Ga", 0.8331, 0.4977, 0.057], ["Ga", 0.0023, 0.8343, 0.0575], ["Ga", 0.0004, 0.335, 0.0568], ["N", 0.0, 0.5, 0.0703], ["N", 0.1667, 0.8333, 0.0703], ["N", 0.0, 0.0, 0.0703], ["N", 0.1667, 0.3333, 0.0703], ["N", 0.3333, 0.6667, 0.0703], ["N", 0.3333, 0.1667, 0.0703], ["N", 0.5, 0.5, 0.0703], ["N", 0.6667, 0.8333, 0.0703], ["N", 0.5, 0.0, 0.0703], ["N", 0.6667, 0.3333, 0.0703], ["N", 0.8333, 0.6667, 0.0703], ["N", 0.8333, 0.1667, 0.0703], ["Ga", 0.0, 0.5, 0.1128], ["Ga", 0.1667, 0.8333, 0.1128], ["Ga", 0.0, 0.0, 0.1128], ["Ga", 0.1667, 0.3333, 0.1128], ["Ga", 0.3333, 0.6667, 0.1128], ["Ga", 0.3333, 0.1667, 0.1128], ["Ga", 0.5, 0.5, 0.1128], ["Ga", 0.6667, 0.8333, 0.1128], ["Ga", 0.5, 0.0, 0.1128], ["Ga", 0.6667, 0.3333, 0.1128], ["Ga", 0.8333, 0.6667, 0.1128], ["Ga", 0.8333, 0.1667, 0.1128], ["N", 0.1667, 0.6667, 0.1267], ["N", 0.3333, 1.0, 0.1267], ["N", 0.1667, 0.1667, 0.1267], ["N", 0.3333, 0.5, 0.1267], ["N", 0.5, 0.8333, 0.1267], ["N", 0.5, 0.3333, 0.1267], ["N", 0.6667, 0.6667, 0.1267], ["N", 0.8333, 1.0, 0.1267], ["N", 0.6667, 0.1667, 0.1267], ["N", 0.8333, 0.5, 0.1267], ["N", 0.0, 0.8333, 0.1267], ["N", 1.0, 0.3333, 0.1267], ["Ga", 0.1667, 0.6667, 0.1692], ["Ga", 0.3333, 1.0, 0.1692], ["Ga", 0.1667, 0.1667, 0.1692], ["Ga", 0.3333, 0.5, 0.1692], ["Ga", 0.5, 0.8333, 0.1692], ["Ga", 0.5, 0.3333, 0.1692], ["Ga", 0.6667, 0.6667, 0.1692], ["Ga", 0.8333, 1.0, 0.1692], ["Ga", 0.6667, 0.1667, 0.1692], ["Ga", 0.8333, 0.5, 0.1692], ["Ga", 0.0, 0.8333, 0.1692], ["Ga", 1.0, 0.3333, 0.1692], ["N", 0.0, 0.5, 0.1831], ["N", 0.1667, 0.8333, 0.1831], ["N", 0.0, 0.0, 0.1831], ["N", 0.1667, 0.3333, 0.1831], ["N", 0.3333, 0.6667, 0.1831], ["N", 0.3333, 0.1667, 0.1831], ["N", 0.5, 0.5, 0.1831], ["N", 0.6667, 0.8333, 0.1831], ["N", 0.5, 0.0, 0.1831], ["N", 0.6667, 0.3333, 0.1831], ["N", 0.8333, 0.6667, 0.1831], ["N", 0.8333, 0.1667, 0.1831], ["Ga", 0.0, 0.5, 0.2256], ["Ga", 0.1667, 0.8333, 0.2256], ["Ga", 0.0, 0.0, 0.2256], ["Ga", 0.1667, 0.3333, 0.2256], ["Ga", 0.3333, 0.6667, 0.2256], ["Ga", 0.3333, 0.1667, 0.2256], ["Ga", 0.5, 0.5, 0.2256], ["Ga", 0.6667, 0.8333, 0.2256], ["Ga", 0.5, 0.0, 0.2256], ["Ga", 0.6667, 0.3333, 0.2256], ["Ga", 0.8333, 0.6667, 0.2256], ["Ga", 0.8333, 0.1667, 0.2256], ["N", 0.1667, 0.6667, 0.2395], ["N", 0.3333, 1.0, 0.2395], ["N", 0.1667, 0.1667, 0.2395], ["N", 0.3333, 0.5, 0.2395], ["N", 0.5, 0.8333, 0.2395], ["N", 0.5, 0.3333, 0.2395], ["N", 0.6667, 0.6667, 0.2395], ["N", 0.8333, 1.0, 0.2395], ["N", 0.6667, 0.1667, 0.2395], ["N", 0.8333, 0.5, 0.2395], ["N", 0.0, 0.8333, 0.2395], ["N", 1.0, 0.3333, 0.2395], ["H", 0.3333, 1.0, 0.2616], ["H", 0.1667, 0.1667, 0.2616], ["H", 0.3333, 0.5, 0.2616], ["H", 0.5, 0.8333, 0.2616], ["H", 0.6667, 0.6667, 0.2616], ["H", 0.6667, 0.1667, 0.2616], ["H", 0.8333, 0.5, 0.2616], ["H", 0.0, 0.8333, 0.2616], ["H", 1.0, 0.3333, 0.2616], ["O", 0.4215, 0.2727, 0.9033], ["Y", 0.6638, 0.6726, 0.6743], ["Y", 0.6685, 0.2892, 0.856], ["Y", 0.0682, 0.4407, 0.8109], ["Y", 0.8418, 0.475, 0.6813], ["O", 0.5366, 0.0048, 0.6513], ["O", 0.277, 0.0364, 0.7741], ["O", 0.2985, 0.672, 0.9588], ["Y", 0.7184, 0.7676, 0.7888], ["O", 0.3038, 0.5063, 0.8145], ["O", 0.0098, 0.0398, 0.6487], ["Y", 0.7473, 0.1396, 0.7995], ["O", 0.7495, 0.0555, 0.8677], ["O", 0.1442, 0.0059, 0.9124], ["Y", 0.2821, 0.1393, 0.7351], ["Si", 0.1648, 0.6949, 0.9452], ["Y", 0.2996, 0.632, 0.8762], ["O", 0.5952, 0.1055, 0.7562], ["O", 0.4793, 0.1605, 0.7104], ["Y", 0.8001, 0.6579, 0.8593], ["O", 0.2973, 0.9833, 0.8369], ["O", 0.5995, 0.4626, 0.8679], ["O", 0.6633, 0.3565, 0.9585], ["N", 0.0222, 0.9689, 0.962], ["N", 0.8356, 0.6815, 0.8133], ["Si", 0.327, 0.4655, 0.7818], ["O", 0.7663, 0.2806, 0.7148], ["O", 0.5364, 0.0133, 0.9539], ["O", 0.3469, 0.262, 0.8505], ["O", 0.9374, 0.9317, 0.7712], ["O", 0.0076, 0.3651, 0.9198], ["Y", 0.3959, 0.1933, 0.806], ["O", 0.6587, 0.4889, 0.6975], ["Y", 0.9781, 0.2947, 0.7378], ["N", 0.0158, 0.568, 0.9611], ["N", 0.1879, 0.8224, 0.6482], ["O", 0.1963, 0.4666, 0.7645], ["O", 0.9863, 0.6703, 0.7037], ["Y", 0.5122, 0.1802, 0.9329], ["O", 0.5607, 0.9422, 0.7136], ["Y", 0.2937, 0.3147, 0.9346], ["O", 0.8857, 0.3593, 0.7748], ["Y", 0.7064, 0.0034, 0.6775], ["Si", 0.4349, 0.3752, 0.8762], ["Si", 0.5288, 0.9343, 0.7478], ["N", 0.8226, 0.9762, 0.8187], ["O", 0.0967, 0.4627, 0.7103], ["O", 0.8873, 0.0948, 0.9222], ["O", 0.3639, 0.8249, 0.7542], ["Y", 0.934, 0.7953, 0.7343], ["O", 0.694, 0.8259, 0.9563], ["O", 0.0061, 0.1149, 0.8643], ["Y", 0.9505, 0.2803, 0.8763], ["Y", 0.8511, 0.4483, 0.9294], ["O", 0.4074, 0.8148, 0.8438], ["O", 0.6729, 0.8424, 0.6479], ["O", 0.1219, 0.457, 0.8571], ["Si", 0.0068, 0.1772, 0.6627], ["O", 0.4733, 0.4898, 0.6496], ["O", 0.9112, 0.6986, 0.9129], ["O", 0.0483, 0.7897, 0.8632], ["O", 0.7359, 0.6427, 0.7545], ["Y", 0.1653, 0.0424, 0.865], ["Y", 0.2974, 0.4957, 0.6848], ["Si", 0.8444, 0.9925, 0.8555], ["Y", 0.5314, 0.4976, 0.7354], ["O", 0.7129, 0.2477, 0.9036], ["O", 0.2948, 0.6307, 0.6455], ["O", 0.4783, 0.6085, 0.7744], ["O", 0.8429, 0.6668, 0.6497], ["O", 0.1489, 0.3154, 0.6513], ["O", 0.8423, 0.2296, 0.9635], ["Y", 0.7862, 0.498, 0.7822], ["Y", 0.1501, 0.6592, 0.7333], ["O", 0.4801, 0.0391, 0.881], ["O", 0.6042, 0.3434, 0.7512], ["O", 0.4938, 0.6263, 0.7051], ["O", 0.8674, 0.1727, 0.6478], ["O", 0.8139, 0.8555, 0.8748], ["O", 0.8509, 0.2964, 0.8344], ["Y", 0.3652, 0.9644, 0.6803], ["O", 0.3672, 0.4649, 0.8912], ["O", 0.9908, 0.1881, 0.7845], ["N", 0.1617, 0.6841, 0.9073], ["N", 0.1993, 0.8555, 0.9577], ["Si", 0.6192, 0.2294, 0.732], ["O", 0.1667, 0.9599, 0.7081], ["Y", 0.0204, 0.8613, 0.6701], ["O", 0.3388, 0.125, 0.6503], ["Si", 0.9752, 0.0439, 0.7984], ["O", 0.5537, 0.0826, 0.826], ["O", 0.9642, 0.1582, 0.6967], ["O", 0.6769, 0.3422, 0.6496], ["Si", 0.1729, 0.9904, 0.9476], ["O", 0.8995, 0.5233, 0.8784], ["Si", 0.0242, 0.6835, 0.8908], ["Y", 0.6409, 0.0047, 0.909], ["O", 0.5014, 0.778, 0.9016], ["O", 0.8413, 0.8418, 0.6972], ["O", 0.0998, 0.0392, 0.8165], ["Si", 0.4324, 0.9727, 0.8486], ["O", 0.6092, 0.9031, 0.7746], ["O", 0.2602, 0.724, 0.6912], ["O", 0.014, 0.693, 0.7638], ["O", 0.1063, 0.2773, 0.9605], ["Si", 0.961, 0.2367, 0.9423], ["Y", 0.8868, 0.886, 0.9259], ["Y", 0.3784, 0.7363, 0.798], ["O", 0.1645, 0.6675, 0.8065], ["Si", 0.1832, 0.6753, 0.6591], ["O", 0.3474, 0.3333, 0.7737], ["Y", 0.485, 0.3179, 0.6718], ["Y", 0.4874, 0.6847, 0.9411], ["N", 0.3175, 0.1494, 0.9581], ["Y", 0.0863, 0.82, 0.8043], ["O", 0.3436, 0.3328, 0.7073], ["O", 0.6238, 0.3453, 0.8128], ["O", 0.4519, 0.4852, 0.959], ["O", 0.03, 0.5348, 0.6504]]}, "structure_after_r2scan": {"lattice_angstrom": [[9.567, 5.524, 0.0], [-9.567, 5.524, 0.0], [0.0, 0.0, 46.052]], "sites_fractional": [["Ga", 0.0045, 0.5045, 0.6094], ["Ga", 0.1731, 0.8361, 0.6083], ["Ga", 0.0018, 0.0069, 0.6079], ["Ga", 0.17, 0.335, 0.6098], ["Ga", 0.3335, 0.6646, 0.6068], ["Ga", 0.3351, 0.1584, 0.611], ["Ga", 0.4972, 0.4976, 0.6096], ["Ga", 0.6674, 0.8338, 0.6086], ["Ga", 0.5061, 0.0002, 0.6118], ["Ga", 0.6695, 0.334, 0.6107], ["Ga", 0.8352, 0.6656, 0.6101], ["Ga", 0.8362, 0.1691, 0.608], ["N", 0.1672, 0.6667, 0.5937], ["N", 0.3413, 0.9999, 0.5949], ["N", 0.1728, 0.1696, 0.5959], ["N", 0.333, 0.4976, 0.5948], ["N", 0.5005, 0.833, 0.5954], ["N", 0.4999, 0.3309, 0.5965], ["N", 0.667, 0.6647, 0.596], ["N", 0.8342, 0.0015, 0.5945], ["N", 0.6694, 0.1676, 0.5961], ["N", 0.8366, 0.5006, 0.5958], ["N", 0.0021, 0.8378, 0.5964], ["N", 0.0042, 0.3371, 0.5959], ["Ga", 0.1663, 0.6665, 0.5522], ["Ga", 0.3352, 0.0005, 0.5531], ["Ga", 0.1686, 0.1676, 0.5532], ["Ga", 0.3333, 0.4992, 0.5526], ["Ga", 0.5001, 0.8343, 0.553], ["Ga", 0.4998, 0.3326, 0.5538], ["Ga", 0.6666, 0.6661, 0.5534], ["Ga", 0.8333, 0.0, 0.5524], ["Ga", 0.6662, 0.1666, 0.5534], ["Ga", 0.8336, 0.4998, 0.5533], ["Ga", 0.0001, 0.8337, 0.5533], ["Ga", 0.001, 0.3345, 0.5531], ["N", 0.0, 0.5, 0.539], ["N", 0.1667, 0.8333, 0.539], ["N", 0.0, 0.0, 0.539], ["N", 0.1667, 0.3333, 0.539], ["N", 0.3333, 0.6667, 0.539], ["N", 0.3333, 0.1667, 0.539], ["N", 0.5, 0.5, 0.539], ["N", 0.6667, 0.8333, 0.539], ["N", 0.5, 0.0, 0.539], ["N", 0.6667, 0.3333, 0.539], ["N", 0.8333, 0.6667, 0.539], ["N", 0.8333, 0.1667, 0.539], ["Ga", 0.0, 0.5, 0.4965], ["Ga", 0.1667, 0.8333, 0.4965], ["Ga", 0.0, 0.0, 0.4965], ["Ga", 0.1667, 0.3333, 0.4965], ["Ga", 0.3333, 0.6667, 0.4965], ["Ga", 0.3333, 0.1667, 0.4965], ["Ga", 0.5, 0.5, 0.4965], ["Ga", 0.6667, 0.8333, 0.4965], ["Ga", 0.5, 0.0, 0.4965], ["Ga", 0.6667, 0.3333, 0.4965], ["Ga", 0.8333, 0.6667, 0.4965], ["Ga", 0.8333, 0.1667, 0.4965], ["N", 0.1667, 0.6667, 0.4826], ["N", 0.3333, 1.0, 0.4826], ["N", 0.1667, 0.1667, 0.4826], ["N", 0.3333, 0.5, 0.4826], ["N", 0.5, 0.8333, 0.4826], ["N", 0.5, 0.3333, 0.4826], ["N", 0.6667, 0.6667, 0.4826], ["N", 0.8333, 1.0, 0.4826], ["N", 0.6667, 0.1667, 0.4826], ["N", 0.8333, 0.5, 0.4826], ["N", 0.0, 0.8333, 0.4826], ["N", 1.0, 0.3333, 0.4826], ["Ga", 0.1667, 0.6667, 0.4401], ["Ga", 0.3333, 1.0, 0.4401], ["Ga", 0.1667, 0.1667, 0.4401], ["Ga", 0.3333, 0.5, 0.4401], ["Ga", 0.5, 0.8333, 0.4401], ["Ga", 0.5, 0.3333, 0.4401], ["Ga", 0.6667, 0.6667, 0.4401], ["Ga", 0.8333, 1.0, 0.4401], ["Ga", 0.6667, 0.1667, 0.4401], ["Ga", 0.8333, 0.5, 0.4401], ["Ga", 0.0, 0.8333, 0.4401], ["Ga", 1.0, 0.3333, 0.4401], ["N", 0.0, 0.5, 0.4262], ["N", 0.1667, 0.8333, 0.4262], ["N", 0.0, 0.0, 0.4262], ["N", 0.1667, 0.3333, 0.4262], ["N", 0.3333, 0.6667, 0.4262], ["N", 0.3333, 0.1667, 0.4262], ["N", 0.5, 0.5, 0.4262], ["N", 0.6667, 0.8333, 0.4262], ["N", 0.5, 0.0, 0.4262], ["N", 0.6667, 0.3333, 0.4262], ["N", 0.8333, 0.6667, 0.4262], ["N", 0.8333, 0.1667, 0.4262], ["Ga", 0.0, 0.5, 0.3837], ["Ga", 0.1667, 0.8333, 0.3837], ["Ga", 0.0, 0.0, 0.3837], ["Ga", 0.1667, 0.3333, 0.3837], ["Ga", 0.3333, 0.6667, 0.3837], ["Ga", 0.3333, 0.1667, 0.3837], ["Ga", 0.5, 0.5, 0.3837], ["Ga", 0.6667, 0.8333, 0.3837], ["Ga", 0.5, 0.0, 0.3837], ["Ga", 0.6667, 0.3333, 0.3837], ["Ga", 0.8333, 0.6667, 0.3837], ["Ga", 0.8333, 0.1667, 0.3837], ["N", 0.1667, 0.6667, 0.3698], ["N", 0.3333, 1.0, 0.3698], ["N", 0.1667, 0.1667, 0.3698], ["N", 0.3333, 0.5, 0.3698], ["N", 0.5, 0.8333, 0.3698], ["N", 0.5, 0.3333, 0.3698], ["N", 0.6667, 0.6667, 0.3698], ["N", 0.8333, 1.0, 0.3698], ["N", 0.6667, 0.1667, 0.3698], ["N", 0.8333, 0.5, 0.3698], ["N", 0.0, 0.8333, 0.3698], ["N", 1.0, 0.3333, 0.3698], ["H", 0.3333, 1.0, 0.3476], ["H", 0.1667, 0.1667, 0.3476], ["H", 0.3333, 0.5, 0.3476], ["H", 0.5, 0.8333, 0.3476], ["H", 0.6667, 0.6667, 0.3476], ["H", 0.6667, 0.1667, 0.3476], ["H", 0.8333, 0.5, 0.3476], ["H", 0.0, 0.8333, 0.3476], ["H", 1.0, 0.3333, 0.3476], ["Ga", 0.0019, 0.5078, 0.9993], ["Ga", 0.1694, 0.8345, 0.9992], ["Ga", 0.0015, 0.998, 0.0002], ["Ga", 0.1543, 0.3257, 0.002], ["Ga", 0.3244, 0.6662, 0.9999], ["Ga", 0.3302, 0.1625, 0.999], ["Ga", 0.4906, 0.4921, 0.999], ["Ga", 0.6732, 0.8367, 0.9964], ["Ga", 0.5008, 0.0008, 0.9947], ["Ga", 0.6631, 0.3345, 0.9981], ["Ga", 0.8372, 0.6663, 0.0056], ["Ga", 0.8291, 0.1741, 0.0019], ["N", 0.1681, 0.671, 0.0155], ["N", 0.3379, 0.0004, 0.0135], ["N", 0.1659, 0.1663, 0.015], ["N", 0.3262, 0.4982, 0.0129], ["N", 0.5019, 0.8323, 0.0104], ["N", 0.4962, 0.3319, 0.0133], ["N", 0.6641, 0.6643, 0.0116], ["N", 0.8329, 0.0032, 0.0125], ["N", 0.6591, 0.1665, 0.0134], ["N", 0.8286, 0.4958, 0.0145], ["N", 0.0019, 0.8307, 0.0159], ["N", 0.9979, 0.3392, 0.0152], ["Ga", 0.1669, 0.6677, 0.0568], ["Ga", 0.3348, 0.0001, 0.0554], ["Ga", 0.1674, 0.1666, 0.0566], ["Ga", 0.332, 0.5, 0.0559], ["Ga", 0.5004, 0.8344, 0.0546], ["Ga", 0.4994, 0.3325, 0.0557], ["Ga", 0.6651, 0.6666, 0.056], ["Ga", 0.8333, 0.0003, 0.0556], ["Ga", 0.664, 0.1661, 0.0557], ["Ga", 0.8327, 0.4977, 0.0568], ["Ga", 0.0021, 0.8339, 0.0574], ["Ga", 0.0001, 0.3348, 0.0569], ["N", 0.0, 0.5, 0.0703], ["N", 0.1667, 0.8333, 0.0703], ["N", 0.0, 0.0, 0.0703], ["N", 0.1667, 0.3333, 0.0703], ["N", 0.3333, 0.6667, 0.0703], ["N", 0.3333, 0.1667, 0.0703], ["N", 0.5, 0.5, 0.0703], ["N", 0.6667, 0.8333, 0.0703], ["N", 0.5, 0.0, 0.0703], ["N", 0.6667, 0.3333, 0.0703], ["N", 0.8333, 0.6667, 0.0703], ["N", 0.8333, 0.1667, 0.0703], ["Ga", 0.0, 0.5, 0.1128], ["Ga", 0.1667, 0.8333, 0.1128], ["Ga", 0.0, 0.0, 0.1128], ["Ga", 0.1667, 0.3333, 0.1128], ["Ga", 0.3333, 0.6667, 0.1128], ["Ga", 0.3333, 0.1667, 0.1128], ["Ga", 0.5, 0.5, 0.1128], ["Ga", 0.6667, 0.8333, 0.1128], ["Ga", 0.5, 0.0, 0.1128], ["Ga", 0.6667, 0.3333, 0.1128], ["Ga", 0.8333, 0.6667, 0.1128], ["Ga", 0.8333, 0.1667, 0.1128], ["N", 0.1667, 0.6667, 0.1267], ["N", 0.3333, 1.0, 0.1267], ["N", 0.1667, 0.1667, 0.1267], ["N", 0.3333, 0.5, 0.1267], ["N", 0.5, 0.8333, 0.1267], ["N", 0.5, 0.3333, 0.1267], ["N", 0.6667, 0.6667, 0.1267], ["N", 0.8333, 1.0, 0.1267], ["N", 0.6667, 0.1667, 0.1267], ["N", 0.8333, 0.5, 0.1267], ["N", 0.0, 0.8333, 0.1267], ["N", 1.0, 0.3333, 0.1267], ["Ga", 0.1667, 0.6667, 0.1692], ["Ga", 0.3333, 1.0, 0.1692], ["Ga", 0.1667, 0.1667, 0.1692], ["Ga", 0.3333, 0.5, 0.1692], ["Ga", 0.5, 0.8333, 0.1692], ["Ga", 0.5, 0.3333, 0.1692], ["Ga", 0.6667, 0.6667, 0.1692], ["Ga", 0.8333, 1.0, 0.1692], ["Ga", 0.6667, 0.1667, 0.1692], ["Ga", 0.8333, 0.5, 0.1692], ["Ga", 0.0, 0.8333, 0.1692], ["Ga", 1.0, 0.3333, 0.1692], ["N", 0.0, 0.5, 0.1831], ["N", 0.1667, 0.8333, 0.1831], ["N", 0.0, 0.0, 0.1831], ["N", 0.1667, 0.3333, 0.1831], ["N", 0.3333, 0.6667, 0.1831], ["N", 0.3333, 0.1667, 0.1831], ["N", 0.5, 0.5, 0.1831], ["N", 0.6667, 0.8333, 0.1831], ["N", 0.5, 0.0, 0.1831], ["N", 0.6667, 0.3333, 0.1831], ["N", 0.8333, 0.6667, 0.1831], ["N", 0.8333, 0.1667, 0.1831], ["Ga", 0.0, 0.5, 0.2256], ["Ga", 0.1667, 0.8333, 0.2256], ["Ga", 0.0, 0.0, 0.2256], ["Ga", 0.1667, 0.3333, 0.2256], ["Ga", 0.3333, 0.6667, 0.2256], ["Ga", 0.3333, 0.1667, 0.2256], ["Ga", 0.5, 0.5, 0.2256], ["Ga", 0.6667, 0.8333, 0.2256], ["Ga", 0.5, 0.0, 0.2256], ["Ga", 0.6667, 0.3333, 0.2256], ["Ga", 0.8333, 0.6667, 0.2256], ["Ga", 0.8333, 0.1667, 0.2256], ["N", 0.1667, 0.6667, 0.2395], ["N", 0.3333, 1.0, 0.2395], ["N", 0.1667, 0.1667, 0.2395], ["N", 0.3333, 0.5, 0.2395], ["N", 0.5, 0.8333, 0.2395], ["N", 0.5, 0.3333, 0.2395], ["N", 0.6667, 0.6667, 0.2395], ["N", 0.8333, 1.0, 0.2395], ["N", 0.6667, 0.1667, 0.2395], ["N", 0.8333, 0.5, 0.2395], ["N", 0.0, 0.8333, 0.2395], ["N", 1.0, 0.3333, 0.2395], ["H", 0.3333, 1.0, 0.2616], ["H", 0.1667, 0.1667, 0.2616], ["H", 0.3333, 0.5, 0.2616], ["H", 0.5, 0.8333, 0.2616], ["H", 0.6667, 0.6667, 0.2616], ["H", 0.6667, 0.1667, 0.2616], ["H", 0.8333, 0.5, 0.2616], ["H", 0.0, 0.8333, 0.2616], ["H", 1.0, 0.3333, 0.2616], ["O", 0.3918, 0.2508, 0.9012], ["Y", 0.6604, 0.6715, 0.6747], ["Y", 0.6774, 0.2992, 0.8569], ["Y", 0.0648, 0.4378, 0.8124], ["Y", 0.8386, 0.4765, 0.6822], ["O", 0.5355, 0.0032, 0.6518], ["O", 0.2863, 0.0479, 0.7745], ["O", 0.2967, 0.6662, 0.9579], ["Y", 0.7128, 0.769, 0.7901], ["O", 0.3063, 0.5169, 0.816], ["O", 0.0093, 0.0405, 0.6492], ["Y", 0.7446, 0.1399, 0.8007], ["O", 0.7433, 0.0514, 0.8692], ["O", 0.1336, 0.9974, 0.913], ["Y", 0.2795, 0.1415, 0.736], ["Si", 0.1616, 0.6912, 0.945], ["Y", 0.293, 0.6319, 0.8757], ["O", 0.5925, 0.1083, 0.7568], ["O", 0.4771, 0.1629, 0.7109], ["Y", 0.79, 0.6535, 0.8601], ["O", 0.2996, 0.9921, 0.8384], ["O", 0.5932, 0.4557, 0.8711], ["O", 0.6594, 0.3553, 0.958], ["N", 0.0144, 0.9593, 0.9624], ["N", 0.8308, 0.6823, 0.8143], ["Si", 0.3253, 0.4701, 0.7834], ["O", 0.7638, 0.2864, 0.7159], ["O", 0.5337, 0.0197, 0.9543], ["O", 0.3395, 0.2758, 0.8491], ["O", 0.9314, 0.934, 0.772], ["O", 0.0081, 0.3631, 0.9204], ["Y", 0.3981, 0.2003, 0.807], ["O", 0.6558, 0.4903, 0.6983], ["Y", 0.9769, 0.2998, 0.7397], ["N", 0.0128, 0.5661, 0.9615], ["N", 0.1854, 0.8246, 0.6485], ["O", 0.1906, 0.4645, 0.7667], ["O", 0.9802, 0.6742, 0.7042], ["Y", 0.5064, 0.1787, 0.9315], ["O", 0.561, 0.944, 0.7146], ["Y", 0.2811, 0.304, 0.9349], ["O", 0.8816, 0.3598, 0.7761], ["Y", 0.7059, 0.9991, 0.6785], ["Si", 0.4258, 0.3731, 0.8767], ["Si", 0.526, 0.9372, 0.7487], ["N", 0.8185, 0.9754, 0.8199], ["O", 0.0954, 0.4685, 0.7122], ["O", 0.8834, 0.0934, 0.9233], ["O", 0.3602, 0.8277, 0.7546], ["Y", 0.9271, 0.7979, 0.7357], ["O", 0.6815, 0.8197, 0.955], ["O", 0.9973, 0.1015, 0.8666], ["Y", 0.9462, 0.2711, 0.8776], ["Y", 0.8498, 0.4475, 0.9295], ["O", 0.4044, 0.8199, 0.8443], ["O", 0.6709, 0.8407, 0.648], ["O", 0.1195, 0.4465, 0.8585], ["Si", 0.006, 0.178, 0.6632], ["O", 0.4732, 0.4904, 0.6497], ["O", 0.9031, 0.6939, 0.9127], ["O", 0.0434, 0.7909, 0.8634], ["O", 0.7309, 0.6445, 0.7556], ["Y", 0.1706, 0.0509, 0.8664], ["Y", 0.2915, 0.4958, 0.686], ["Si", 0.8349, 0.9851, 0.8567], ["Y", 0.5266, 0.5001, 0.7364], ["O", 0.7119, 0.2469, 0.9039], ["O", 0.2927, 0.6322, 0.646], ["O", 0.4735, 0.6128, 0.7746], ["O", 0.8404, 0.6681, 0.6501], ["O", 0.1473, 0.3167, 0.6515], ["O", 0.8385, 0.2314, 0.9639], ["Y", 0.7833, 0.4997, 0.7829], ["Y", 0.1463, 0.6677, 0.7337], ["O", 0.4712, 0.0329, 0.8838], ["O", 0.5987, 0.3451, 0.7521], ["O", 0.4896, 0.6266, 0.7051], ["O", 0.8648, 0.1703, 0.6483], ["O", 0.7944, 0.8439, 0.8754], ["O", 0.8526, 0.2946, 0.8356], ["Y", 0.3647, 0.9672, 0.6805], ["O", 0.369, 0.4685, 0.894], ["O", 0.9861, 0.1887, 0.786], ["N", 0.1518, 0.6788, 0.9072], ["N", 0.1979, 0.8516, 0.9579], ["Si", 0.6158, 0.2322, 0.7329], ["O", 0.1648, 0.9607, 0.709], ["Y", 0.0171, 0.8604, 0.6716], ["O", 0.3406, 0.1274, 0.6505], ["Si", 0.9709, 0.0441, 0.7997], ["O", 0.5569, 0.091, 0.829], ["O", 0.9678, 0.164, 0.6973], ["O", 0.6742, 0.3457, 0.6501], ["Si", 0.1667, 0.9834, 0.9479], ["O", 0.8929, 0.522, 0.8773], ["Si", 0.0172, 0.682, 0.8904], ["Y", 0.6325, 0.9984, 0.9106], ["O", 0.489, 0.7748, 0.9016], ["O", 0.8355, 0.8449, 0.6977], ["O", 0.0962, 0.0387, 0.8173], ["Si", 0.4324, 0.9782, 0.8505], ["O", 0.6046, 0.9058, 0.7757], ["O", 0.256, 0.7267, 0.6915], ["O", 0.0113, 0.6982, 0.7648], ["O", 0.0993, 0.2709, 0.9618], ["Si", 0.9567, 0.2351, 0.9432], ["Y", 0.8836, 0.8853, 0.9253], ["Y", 0.3703, 0.7395, 0.7988], ["O", 0.1564, 0.6657, 0.8089], ["Si", 0.1814, 0.6777, 0.6593], ["O", 0.3466, 0.3387, 0.7753], ["Y", 0.4818, 0.3194, 0.6729], ["Y", 0.4797, 0.6658, 0.9385], ["N", 0.3113, 0.1438, 0.958], ["Y", 0.0756, 0.8163, 0.8072], ["O", 0.3402, 0.3356, 0.7081], ["O", 0.6265, 0.3524, 0.8142], ["O", 0.4427, 0.471, 0.9594], ["O", 0.028, 0.5367, 0.6509]]}, "definitions": "The barrier for holes is the channel's valence edge less the insulator's, and that for electrons is the insulator's conduction edge less the channel's. By our own rule, the glass's valence edge passes over one filled level for every 20 anions, which in oxides usually puts it 0.2 to 0.7 eV under the highest, and with nitrogen can put it further. Its conduction edge passes over up to as many empty levels that are spread over fewer than ten atoms.", "run_times": ["r²SCAN and HSE06 on the channel's crystal (4 atoms): 11 s on 16 vCPUs (Intel Xeon).", "melt, quench and vibrations of the glass with PET-MAD, 6 runs (103 atoms): 1,673 to 2,345 s each on 4 vCPUs (AMD EPYC).", "r²SCAN relaxation of the glass in the DFT code, 6 runs (103 atoms): 147 to 451 s each on 16 vCPUs (AMD EPYC, Intel Xeon).", "levels of the glass in the DFT code, once with HSE06 and twice with dielectric-dependent PBE0, 6 runs (103 atoms): 207 to 325 s each on 16 vCPUs (AMD EPYC, Intel Xeon).", "melt and quench of the insulator on the channel with PET-MAD, 10 runs (287 atoms): 1,504 to 4,053 s each on 16 vCPUs (AMD EPYC).", "r²SCAN relaxation of the stack in the DFT code, 10 runs (377 atoms): 368 to 850 s each on 16 vCPUs (AMD EPYC, Intel Xeon)."]}